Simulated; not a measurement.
{"formula": "Mg14NiSn", "space_group": "P-6m2", "property": "Bader charges", "method": {"name": "r²SCAN, with Bader's analysis of the density", "program": "our DFT code", "known_error": "In our tests on over 100 crystals, our DFT code's and VASP's mean charges of an element differed by 0.01 e in the median, and by about 0.3 e at most, in perchlorates, where our DFT code's match a calculation with all the electrons."}, "notes": ["A Bader charge is not an oxidation state: in a salt it's usually smaller, and in an alloy it also counts how the atoms share the space.", "Our own script averages the atoms' charges, and gives any maximum of the density on a bond between two like atoms of a non-metal or metalloid to those atoms.", "Electrons between the atoms, as in an electride, count as an atom's unless the density has a maximum there.", "The values leave out spin–orbit coupling."], "caution": "Some of these results are doubtful; see the notes after them.", "values": {"mean_charges_e": {"Mg": null, "Ni": -3.7, "Sn": -2.98}, "mean_basin_volumes_Å3": {"Mg": 12.1, "Ni": 49.2, "Sn": 52.2}, "electrons_outside_the_atoms_per_formula_unit": null}, "structure": {"cell": {"a": 6.249, "c": 10.006}, "sites": [["Mg", "2g", 0, 0, 0.252], ["Mg", "3j", 0.836, 0.164, 0], ["Mg", "3k", 0.8322, 0.1678, 0.5], ["Mg", "6n", 0.4955, 0.5045, 0.2359], ["Ni", "1c", "1/3", "2/3", 0], ["Sn", "1d", "1/3", "2/3", 0.5]], "relaxed_in": "r²SCAN", "starting_structure": "a calculated one from the Alexandria database"}, "ground_state": {"method": "r²SCAN", "program": "our DFT code", "energy_above_hull_meV_per_atom": 76, "magnetic_order": "none"}, "notes_on_the_results": {"notes": ["The density has maxima away from the nuclei, whose 7.09 electrons per formula unit belong to no atom.", "Some are so faint that a small change of the density could remove them. Mg has +0.98 e with them and about +0.62 without, so its charge is not settled.", "The basins leave out 20% of the cell, where the density is under 0.001 electrons per bohr³ or belongs to no atom."]}, "run_times": {"this_property": ["Our DFT code, r²SCAN single point with Bader charges (16 atoms, 847 k-points): 50 s on 16 vCPUs (Intel Xeon)."]}}